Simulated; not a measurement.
{"formula": "FrNiBr3", "space_group": "P6_3/mmc", "property": "effective masses", "method": {"name": "r²SCAN+U+rVV10 without spin–orbit coupling or phonons, as the bare bands' conductivity masses, averaged over each edge's carriers at 300 K", "program": "The DFT code and BoltzTraP2 26.3.1", "known_error": "We have no test on magnets or on bands as narrow as its electrons', whose masses depend strongly on the functional and the U, and whose real carriers often hop as small polarons."}, "notes": ["A carrier's mass is the harmonic mean over directions.", "The distance to the next band is the least at one k-point, among the states within 0.1 eV of the edge.", "The masses are averaged over magnetic domains.", "Spin–orbit coupling on its heavy atoms can change the masses markedly.", "Spin–orbit coupling splits a degenerate valence top, and can make the holes' density-of-states mass lighter.", "The moments are held in their order, which a real crystal may have lost at 300 K. Another order, even of nearly the same energy, can halve or double a heavy mass.", "These masses can depend strongly on the U, and with the same U two codes differed by a quarter in one of our tests. Real carriers in such a crystal may hop as small polarons, which are left out.", "The remaining notes are on the crystal's structure and ground state.", "Nearly all the compounds of Fr from which the hull is built are copies of like elements' compounds, so a missing competing phase is likelier than usual.", "In our tests on five chlorides and bromides, the gap in r²SCAN with a U was up to 1.5 eV too narrow.", "With spin–orbit coupling a gap in r²SCAN+U+rVV10 is usually too narrow, so it needn't be nearer the real one than the gap without.", "r²SCAN+U+rVV10 can choose the wrong magnetic order, or give one to a crystal that really has none."], "structure": {"cell": {"a": 7.554, "c": 6.245}, "sites": [["Fr", "2c", "1/3", "2/3", 0.25], ["Ni", "2a", 0, 0, 0], ["Br", "6h", 0.8442, 0.6884, 0.25]], "relaxed_in": "r²SCAN+U+rVV10 (U = 2.4 eV on Ni)", "starting_structure": "a guess, made by putting other elements into another crystal's structure, with its cell estimated from like compounds, by learned potentials and a fit to DFT's volumes"}, "values": {"electron_mass_mₑ": 7.9, "electron_masses_by_direction_mₑ": {"in the ab plane": 6.5, "along c": 14}, "electron_density_of_states_mass_mₑ": 8.4, "effective_density_of_conduction_states_at_300_K_per_cm3": 6.1e+20, "distance_to_the_next_conduction_band_of_its_spin_eV": 0.0, "hole_mass_mₑ": 2.8, "hole_masses_by_direction_mₑ": {"in the ab plane": 2.5, "along c": 3.8}, "hole_density_of_states_mass_mₑ": 7.4, "effective_density_of_valence_states_at_300_K_per_cm3": 5.1e+20, "distance_to_the_next_valence_band_of_its_spin_eV": 0.0}, "ground_state": {"method": "r²SCAN+U+rVV10", "program": "dft", "energy_above_hull_meV_per_atom": 0, "magnetic_order": "antiferromagnetic"}, "notes_on_the_results": {"notes": ["Two bands of one spin meet at the valence top, to within 5 meV.", "The magnetic cell is twice as large as the crystal's primitive cell. That folds the bands, so the next band can be the same one, brought from another wavevector."]}, "run_times": {"this_property": ["r²SCAN+U+rVV10 single point with band energies, 7 runs (20 atoms, 108 k-points, spin-polarised): from 94 s (bands at 1 k-point) to 8.0 min (bands at 155 k-points) on 16 vCPUs (Intel Xeon), summing to 27 min.", "BoltzTraP2, band interpolation and Boltzmann transport (20 atoms, 32 bands, 470 irreducible k-points): 15 s on 4 vCPUs (Intel Xeon).", "Together these used 7.2 vCPU-hours."]}}